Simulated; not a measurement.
{"formula": "SrZn(CN2)2", "space_group": "Cmcm", "property": "orbital make-up of the electronic states", "method": {"name": "r²SCAN, with Löwdin's projections of the states", "program": "our DFT code", "known_error": "In our tests on 61 crystals, our DFT code and VASP agreed within 0.05 eV on a centre and 1 point on a share nine times in ten, but another choice of orbitals often changes a share by 10 to 60% of itself, and typically moves a centre by 0.1 eV, or by 0.3 for an early metal's d and 0.7 for a metal's p."}, "notes": ["Our DFT code projects the states on free atoms' orbitals, made orthogonal by Löwdin's method, and our own script averages over energy, so counts and shares are approximate.", "A shell's centre is the mean energy of the middle 80% of its filled states, over all its element's atoms, and its marks are the means around their 10% and 90% points. Its count includes its share of the bonds, so a formally empty shell has one too.", "What a shell has below the lowest energy that is counted, as in the 2s bands of N, O and F, is left out, so its count can be short.", "In our tests against measurement (in arXiv:1505.05245 and arXiv:2007.11150), r²SCAN put the d states of Zn and Cd 1.6 to 3.2 eV too high.", "Energies are from the valence-band top, and states are counted down to −12 eV, or −17 for Zn 3d. A shell may have gaps between its marks, so its centre is a mean and needn't be a level. Weight in a distant band can pull a mark far out, and the centre too.", "The shares of the highest filled and the lowest empty state are means over any states that are degenerate with them. Those within 0.3 eV can differ, since a flatter band nearby can outweigh that state.", "The empty d shell of Sr is projected on for the shares, and not for the counts.", "The d shell of Sr is wide enough to take in part of the neighbours' states, so its weight in the filled states can be too high.", "The remaining notes are on the crystal's structure and ground state.", "The gap in r²SCAN is typically 20 to 30% too narrow, by our tests."], "caution": "Some of these results are doubtful; see the notes after them.", "structure": {"cell": {"a": 3.601, "b": 19.968, "c": 6.367}, "sites": [["Sr", "4c", 0, 0.3783, 0.25], ["Zn", "4c", 0, 0.1199, 0.25], ["C", "4a", 0, 0, 0], ["C", "4c", 0, 0.7289, 0.25], ["N", "4c", 0, 0.6659, 0.25], ["N", "4c", 0, 0.7889, 0.25], ["N", "8f", 0, 0.0613, 0.506]], "relaxed_in": "r²SCAN", "starting_structure": "a calculated one from the Open Quantum Materials Database"}, "values": {"filled_shells": {"Zn 3d": {"electrons_per_atom": 9.9, "centre_eV": -5.55, "lower_mark_eV": -6.9, "upper_mark_eV": -3.8}, "C 2p": {"electrons_per_atom": 1.9, "centre_eV": -4.91, "lower_mark_eV": -6.5, "upper_mark_eV": -3.9}, "N 2p": {"electrons_per_atom": 4.2, "centre_eV": -3.56, "lower_mark_eV": -7.0, "upper_mark_eV": -0.6}}, "shares_within_0.3_eV_of_the_valence_band_top_percent": {"N 2p": 92, "Zn 3d": 5, "Sr 4d": 1, "the rest": 2}, "shares_within_0.3_eV_of_the_conduction_band_bottom_percent": {"Sr 4d": 24, "C 2p": 17, "N 2p": 10, "the rest": 49}, "shares_of_the_highest_filled_state_percent": {"N 2p": 92, "Zn 3d": 5, "Sr 4d": 1, "the rest": 1}, "shares_of_the_lowest_empty_state_percent": {"Sr 4d": 24, "C 2p": 15, "N 2p": 10, "the rest": 50}}, "ground_state": {"method": "r²SCAN", "program": "our DFT code", "energy_above_hull_meV_per_atom": 0, "magnetic_order": "none"}, "notes_on_the_results": {"notes": ["The rest of the states lies in shells that aren't named, such as most elements' outer s, or in no orbital, as between the atoms. At the conduction-band bottom it is so large that the named shells are a poor description. Most metals' empty p shells aren't projected on, so their neighbours' counts and shares take in part of that weight."]}, "run_times": {"this_property": ["Our DFT code, r²SCAN single point with density of states, 2 runs (16 atoms, 196 k-points, 2,304-point k-mesh for the density of states): 31 to 40 s each on 16 vCPUs (AMD EPYC).", "Of these, the runs added for the analysis of the shells (methods run: r²SCAN) used 11 vCPU-minutes.", "Of these, the runs added for the analysis of the band edges (methods run: r²SCAN) used 8.3 vCPU-minutes.", "A calculation may also rest on runs that weren't added for it."]}}